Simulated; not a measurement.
{"formula": "AgMgF6", "space_group": "P-31c", "property": "altermagnetism and spin splitting", "method": {"name": "r²SCAN", "program": "dft", "known_error": "Its classing of a given order agreed with a second analysis for all 137 antiferromagnets in our tests, and r²SCAN overstated the largest splitting by 40% in the one metal that we set against photoemission (Yang et al., arXiv:2405.12575)."}, "notes": ["These values belong to the calculated collinear order, which may well not be the real one, and another order would have others.", "In the calculated order, spins are opposed in all of the Ag–Ag pairs at 4.67 Å and in none at 4.90 Å. The real crystal's pattern can be another.", "The remaining notes are on the crystal's structure and ground state.", "r²SCAN can choose the wrong magnetic order, or give one to a crystal that really has none."], "caution": "The crystal's structure or ground state is in some doubt; see the notes after the results.", "values": {"is_altermagnet": true, "largest_spin_moment_within_a_sphere_μB": 0.4, "wave_type": "d", "mean_splitting_in_the_top_1_eV_of_filled_states_eV": 0.032, "mean_splitting_in_the_bottom_1_eV_of_empty_states_eV": 0.02, "largest_splitting_in_those_filled_states_eV": 0.132, "is_clearly_below_other_sorts_of_order": false, "best_other_order_less_best_altermagnet_meV_per_magnetic_atom": null}, "structure": {"cell": {"a": 4.903, "c": 9.341}, "sites": [["Ag", "2b", 0, 0, 0], ["Mg", "2c", "1/3", "2/3", 0.25], ["F", "12i", 0.0088, 0.3315, 0.1244]], "relaxed_in": "r²SCAN", "starting_structure": "a calculated one from the Alexandria database"}, "ground_state": {"method": "r²SCAN", "program": "dft", "energy_above_hull_meV_per_atom": 40, "magnetic_order": "antiferromagnetic", "kind_of_order_is_decided_in_this_method": false}, "notes_on_the_results": {"notes": ["It is an altermagnet, of d-wave type. No translation or inversion takes one spin's atoms to the other's, but a twofold rotation does. So the two spins' bands are split, with a sign that changes across two surfaces through Γ. Of the orders that were searched, the best that isn't an altermagnet came out no higher than it. That compares the best order of each sort on the structure and k-points of the search's rougher runs, and so leaves out what each gains by relaxing. An order that alternates from cell to cell is no altermagnet. For each of the 5 distinct ways to double the cell, the one that is most like this order was also run, with no atom moved from this order's own relaxed structure. The lowest of those, which alternates across the (101) planes, lies within 1 meV per Ag of it, which is too close to rank.", "The splittings leave out spin–orbit coupling, and are between each band and the same band of the other spin at its k-point. A mean splitting is over a mesh of 1,009 k-points that is skewed to keep off the planes where symmetry allows no splitting. The largest splitting found in the top 1 eV of the filled states is 0.13 eV, between −0.89 and −0.76 eV from the valence top, at a point near k = (0.29, 0.14, 0.26). Bands are paired in order of energy, which understates a splitting where they cross. Here k is in the reciprocal axes of the conventional cell.", "The remaining notes are on the crystal's structure and ground state.", "The magnetic order is undecided, since the lowest states are too close to rank with confidence.", "The gap depends on the order: in r²SCAN and on the same k-points, another state, with a net moment of 1.0 μB per formula unit, has a gap that is 0.14 eV narrower.", "A distortion to a lower symmetry strains the crystal by up to 1.4% and shifts atoms by up to 0.09 Å, which is averaged out in the structure that is given.", "Without a U, the gap in r²SCAN of a compound with moments on an open d shell can be several times too narrow."]}, "run_times": {"this_property": ["r²SCAN single point with band energies (16 atoms, 240 k-points, bands at 504 k-points, spin-polarised): 52 s on 16 vCPUs (Intel Xeon).", "r²SCAN single point, 6 runs (spin-polarised): from 14 s (16 atoms, 144 k-points) to 37 s (32 atoms, 72 k-points) on 16 vCPUs, summing to 2.6 min.", "Together these used 56 vCPU-minutes."]}}